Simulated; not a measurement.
{"step": "MoCl4* → MoCl3* + Cl*", "covered_by": "Al*, 6 in the cell, or 5.4 a nm²", "face": "Mo(321)", "about": "Part of a network of reactions for the thermal atomic layer deposition of Mo on itself. The slab was cut from the crystal at rev-vdW-DF2's lattice (a = 3.149 Å), and is 8.2 Å thick, with its lowest 45% of atoms held. It has narrow (110) terraces, between close-packed steps. In rev-vdW-DF2's tests of this slab with Cl, CO and an adatom, a finer k-mesh than the energies' moved an energy of adsorption by up to 0.02 eV (0.9%), a wider cell (where the site was the same) by 0.010 eV (0.5%), and more held layers by 0.007 eV (0.4%), where the percentages are of those energies' mean size.", "method": "Plane-wave PAW DFT in our DFT code. rev-vdW-DF2 made the structures and vibrations, from starts that learned potentials proposed, and r²SCAN+rVV10, optB88-vdW and RPBE are single points on those structures. optB88-vdW is close kin to rev-vdW-DF2, so their agreement shows little. RPBE has no dispersion, so it binds large fragments too weakly, to the slab and to each other. A star marks what is adsorbed. Energies are electronic, with no zero-point energy unless they say so. PET-MAD ran with D3 dispersion. The slab is Mo66, with its lowest 30 atoms held, in a cell of 1.11 nm² by 25 Å, with a dipole correction. Its k-mesh is 2×2 shifted for structures and 3×3 for energies, which are extrapolated from a Gaussian smearing of 0.2 eV. Each energy had a search for lower electronic states. rev-vdW-DF2's also tested for a magnet, and the other methods have spin only where it found one. In a bond or a structure the slab's atoms are marked (s) and the layer's (l), and z is from the slab's highest atom under the layer alone. Atoms count as bonded within 1.22 times the sum of their covalent radii plus 0.1 Å, and hollows of different stacking aren't told apart. Wavenumbers are with the slab held still, so by the reduced mass the stretch of a bond to one of its atoms is too low, by up to about half where that atom is much the lighter. The layer is held still too, so the stretch of a heavy atom's bond to one of its light atoms can be several times too low. The layer serves as the surface. Its atoms stay near their places in the lowest arrangement found in which all touch the slab, and none of the slab's moves by over about 1.8 Å. Each energy is taken against that layer alone. Whatever the equation names is added to the whole layer. Whether such a layer would form, or last at a process's temperature, isn't tested here. Each reactant and product is at its lowest found, in a cell of its own with the whole layer.", "the_layer_alone_in_rev-vdW-DF2": {"copies_by_their_bonds": {"Al to 6 Mo": 6}, "contacts_of_bonding_length_between_copies": {"Al–Al": 6}}, "search": "The learned potential PET-MAD began 18 scans and 40 guesses with the bonds half made, and refined the lowest. DFT tried 3 of its lowest paths, and a lower one may exist. Moves between sites are taken to be faster than the step.", "known_errors": ["Against 15 barriers of small molecules on Ru, Rh, Ir and NiAl, derived from measurements (three are those of functionals that match molecular beams, one of them RPBE), the mean absolute error was 0.41 eV (46% of the mean size) in rev-vdW-DF2, 0.50 (55%) in r²SCAN+rVV10, 0.35 (39%) in optB88-vdW and 0.16 (18%) in RPBE. On average rev-vdW-DF2 put the 7 from the gas 0.56 eV (77%) too low, the 5 splittings on the surface 0.29 eV (31%) too low and the 3 recombinations 0.28 eV (22%) too high. In rev-vdW-DF2, 29 differences between them of over 0.2 eV (0.87 on average) were 58% off, and 86% had the right sign. So rev-vdW-DF2 missed our pass mark (0.2 eV and 25%, with differences under 50% off and 85% right in sign). RPBE met it. Trends between faces are barely tested. No measured case had a halogen, a precursor or a large ligand, or was on Mo or a silicide.", "In all 26 whole reactions that were checked against tabulated enthalpies (of metal halides, carbonyls and RuO₄), all four methods put the way from the gaseous precursor to the film too far uphill, by a mean 1.6 to 1.9 eV a molecule (47% to 57% of the mean size). Their spread doesn't show this error, and how it's shared among the steps is unknown.", "That check is of clean faces. Among spectators only two values were checked, water's binding among O on Ru and CO's barrier to burning among O on Rh (with 0.44 of a layer, against the measured 0.5), and the mean absolute error was 0.18 eV (20% of the mean size) in rev-vdW-DF2, 0.33 (37%) in r²SCAN+rVV10, 0.18 (21%) in optB88-vdW and 0.27 (30%) in RPBE. These are too few for a pass.", "A lower arrangement may exist. A fragment that is no step's reactant has seldom had such a start.", "Of 161 random states and tops on covered faces, a search twice as long from another seed found one lower by over 0.1 eV for 29 (18%), by 1.12 eV at most, and only a higher one for 25. It found one for 1 of the 2 that had none.", "In 14 random cases with no spin in the narrower cells, VASP's r²SCAN+rVV10 gave the saddles' heights over their two ends within 0.008 eV of this program's on average (1.0% of their mean size), and 0.04 eV at worst."], "outcome": "The top is a saddle that was converged on DFT's forces, with a negative curvature along its mode. DFT relaxations from its two sides gave the structures before and after it. Those could stop at 0.05 eV/Å, so either may be a shelf and no true minimum.", "top_above_the_reactants_eV": {"covered": {"rev-vdW-DF2": 0.1, "r²SCAN+rVV10": 0.14, "optB88-vdW": 0.11, "RPBE": 0.12, "range": "0.04 eV, 34% of their mean size (0.04 eV without RPBE)"}, "clean": {"rev-vdW-DF2": 0.06, "r²SCAN+rVV10": 0.05, "optB88-vdW": 0.07, "RPBE": 0.13}}, "top_above_the_free_molecule_eV": {"covered": {"rev-vdW-DF2": -4.52, "r²SCAN+rVV10": -4.42, "optB88-vdW": -4.44, "RPBE": -2.57, "range": "1.95 eV, 49% of their mean size (0.10 eV without RPBE)", "signs": "agree"}, "clean": {"rev-vdW-DF2": -5.91, "r²SCAN+rVV10": -6.16, "optB88-vdW": -5.82, "RPBE": -3.73}}, "rise_of_the_top_from_the_clean_face_eV": {"rev-vdW-DF2": 1.38, "r²SCAN+rVV10": 1.73, "optB88-vdW": 1.38, "RPBE": 1.16, "range": "0.57 eV, 40% of their mean size (0.35 eV without RPBE)", "signs": "agree"}, "rates": {"about": "By transition-state theory, at kT/h over the highest in free energy of the top and the two sides, with no tunnelling, diffusion or count of equivalent paths. Where two fragments meet, a constant is per site, and is to be multiplied by both coverages. The adsorbate's atoms vibrate harmonically on a rigid slab, with imaginary modes and those under 50 cm⁻¹ raised to that, which understates the entropy of what is loosely bound. They leave out the layer's own vibrations and the entropy of its arrangements. The products apart have no energy here, so no rise to them is counted.", "°C": [200, 300, 400], "forward": {"rev-vdW-DF2_zero_point_change_to_the_top_eV": -0.03, "rev-vdW-DF2_prefactor_over_the_top_at_300_°C_per_s": "1.1e+13", "log10_rate_constant_per_s": {"rev-vdW-DF2": [12.2, 12.4, 12.5], "r²SCAN+rVV10": [11.8, 12.1, 12.3], "optB88-vdW": [12.2, 12.4, 12.5], "RPBE": [12.0, 12.2, 12.4], "range": [0.4, 0.3, 0.2], "range_without_RPBE": [0.4, 0.3, 0.2]}}, "from_the_gas": {"about": "Of an ideal gas that is trapped at every collision, and then either leaves or takes this step, on 15 sites a nm².", "collisions_per_site_and_s_at_10_Pa": [5200.0, 4800.0, 4400.0], "log10_chance_per_collision": {"rev-vdW-DF2": [0.0, 0.0, 0.0], "r²SCAN+rVV10": [0.0, 0.0, 0.0], "optB88-vdW": [0.0, 0.0, 0.0], "RPBE": [0.0, 0.0, 0.0], "range": [0.0, 0.0, 0.0], "range_without_RPBE": [0.0, 0.0, 0.0]}}}, "in_rev-vdW-DF2": {"apart": {"MoCl4*": "Mo to 2 Al and 3 Mo; Cl to 1 Al (×2); Cl to 1 Mo (×2)"}, "along_the_path": {"before": {"eV_against_the_top_on_the_structures_mesh": -0.09, "parting_Mo1–Cl2_Å": 2.54, "bonded": "Mo to 2 Al and 3 Mo; Cl to 1 Al (×2); Cl to 1 Mo (×2)"}, "top": {"eV_against_the_top_on_the_structures_mesh": 0.0, "parting_Mo1–Cl2_Å": 2.87, "bonded": "Mo to 2 Al and 4 Mo; Cl to 2 Al; Cl to 2 Mo; Cl to 1 Mo; Cl to 1 Al"}, "after": {"eV_against_the_top_on_the_structures_mesh": -0.46, "parting_Mo1–Cl2_Å": 4.08, "bonded": "Mo to 2 Al and 4 Mo; Cl to 2 Al; Cl to 2 Mo (×2); Cl to 1 Al"}}, "at_the_top": {"bonds_to_the_slab_Å": {"Mo1–Mo(s)": [2.5, 2.75, 3.04, 3.05], "Mo1–Al(l)": [2.72, 3.24], "Cl2–Al(l)": [2.38, 2.6], "Cl3–Mo(s)": [2.5, 2.71], "Cl4–Mo(s)": [2.48], "Cl5–Al(l)": [2.28]}, "own_bonds_Å": {"Mo1–Cl2": 2.87, "Mo1–Cl3": 2.55, "Mo1–Cl4": 2.5, "Mo1–Cl5": 2.61}, "bader_charge_e": -2.23, "bader_charges_e": {"Mo1": 0.47, "Cl2": -0.8, "Cl3": -0.59, "Cl4": -0.57, "Cl5": -0.74}, "work_function_eV": {"the_layer_alone": 4.58, "with_it": 4.87}, "wavenumbers_cm-1": "88i 45 62 87 93 115 130 142 156 190 196 203 231 240 252", "structure_Å": "Mo1 0.00 0.00 1.63; Cl2 0.01 -2.59 2.86; Cl3 2.46 -0.37 2.19; Cl4 -0.11 2.29 2.64; Cl5 -2.20 -0.04 3.04; Mo(s) -0.95 0.28 -0.67; Mo(s) 1.04 -1.59 -0.74; Mo(s) 0.09 2.69 0.20; Mo(s) 2.08 0.91 0.08; Al(l) -1.20 -2.31 0.83; Al(l) -3.16 -0.29 0.98; Al(l) 0.94 -4.07 0.94; Mo(s) 4.06 -1.00 0.09"}}, "doubts": ["Some of these results are doubtful; see the notes after them."], "notes_on_the_results": {"doubts": ["On PET-MAD 49 of 112 starts of MoCl4* broke up, so it may split as it lands. Its state is only the lowest that stayed whole.", "In rev-vdW-DF2 1 of 5 starts of MoCl4* on the clean face didn't stay as they were. The lowest of those became MoCl2* + 2 Cl*, 1.58 eV below the given state, which may be short-lived.", "On PET-MAD 82 of 112 starts of MoCl4* on the clean face broke up, so it may split as it lands. Its state is only the lowest that stayed whole."]}, "run_times": ["a search for a fragment's layers with the learned potential PET-MAD (90 atoms): 1,869 s on 16 vCPUs (AMD EPYC).", "anneals by molecular dynamics, and relaxations with a learned potential, and not DFT (72 atoms): 137 s on one shared H100.", "relaxations with a learned potential, and not DFT (72 atoms): 1 s on one shared H100.", "rev-vdW-DF2 relaxation of a slab in our DFT code, 3 runs (72 atoms): 67 to 82 s each on 16 vCPUs (AMD EPYC, Intel Xeon).", "rev-vdW-DF2 single point on a slab in our DFT code, with a search for lower electronic states, 3 runs (72 to 77 atoms): 49 to 532 s each on 16 vCPUs (AMD EPYC, Intel Xeon).", "a search for a fragment's poses with the learned potential PET-MAD (77 atoms): 993 s on 16 vCPUs (AMD EPYC).", "a search for a step's saddles with the learned potential PET-MAD (77 atoms): 1,498 s on 16 vCPUs (Intel Xeon).", "rev-vdW-DF2 search for a saddle and its ends in our DFT code, with the learned potential PET-MAD choosing the steps (77 atoms): 576 s on 16 vCPUs (AMD EPYC).", "r²SCAN+rVV10 single point on a slab in our DFT code, with a search for lower electronic states, 2 runs (72 to 77 atoms): 114 to 166 s each on 16 vCPUs (AMD EPYC).", "optB88-vdW single point on a slab in our DFT code, with a search for lower electronic states, 2 runs (72 to 77 atoms): 60 to 66 s each on 16 vCPUs (AMD EPYC).", "RPBE single point on a slab in our DFT code, with a search for lower electronic states, 2 runs (72 to 77 atoms): 54 to 64 s each on 16 vCPUs (AMD EPYC).", "rev-vdW-DF2 force constants of an adsorbate by finite differences in our DFT code (77 atoms): 860 s on 16 vCPUs (Intel Xeon)."]}